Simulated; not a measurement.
{"material": "amorphous In₆₇Al₃₃ oxide", "nominal_atomic_percent": {"Al": 13.2, "In": 26.8, "O": 60.0}, "how_its_cells_were_made": "The learned potential PET-MAD-S 1.6 cooled 6 melts of about 100 atoms (starting temperature 3200 to 3800 K) at 71 to 240 K/ps, with its pressure corrected to DFT's, to 45% of their starting temperature, and then to 300 K in a few ps. VASP, in r²SCAN+rVV10 without spin, then relaxed each glass's atoms and volume at 0 K. Springs kept the hot anions from pairing. So fast a quench leaves more disorder than a real glass has, and the composition may really crystallise or unmix.", "cells": 6, "density": {"method": "The volume that VASP's r²SCAN+rVV10 gave after the learned potential's quench.", "known_error": "It was 4% from the measured density (root mean square) in 45 oxide glasses and dense films.", "g_per_cm3": 5.8}, "thermal_conductivity": {"method": "Calculated by the harmonic theory of Allen and Feldman, in r²SCAN+rVV10 without spin, by our plane-wave PAW DFT code. That relaxed each cell's atoms again at its volume, to 0.003 eV/Å, and found its force constants by perturbation theory, at 500 eV and Γ. They were interpolated to 4×4×4 wavevectors, with the long-ranged forces of the Born charges. A mode's diffusivity sums its couplings to the others by the heat flux, and we gave that sum's delta function a Gaussian's standard deviation of 1.2 meV, which is four spacings of the lower half of the modes. The modes have Bose–Einstein statistics, and the structure is frozen at every temperature. Anharmonicity, the long free paths of sound waves, any electrons' heat and a film's interfaces are left out.", "known_error": "It usually reads low, and it failed its check on films. For about 55 bulk oxide glasses at room temperature, it gave a median 0.8 of the measured value, and 0.65 to 1.1 for eight in ten. About a quarter of those were measured as diffusivities, which we multiplied by our own heat capacities. For 19 oxide and nitride films the median was 0.8 too, but that range was 0.5 to 1.6, and it predicted the changes between one laboratory's films no better than assuming none. In–Zn and In–Ga–Zn oxides read 0.45 to 0.75, and no oxide of Hf or Zr could be checked. Other temperatures are nearly unchecked, and the cold values can be much lower still, as Si₃N₄'s was at 100 K.", "numerical_tests": "In tests on three to fourteen oxide cells each, other k-points, a higher cutoff or HSE06 moved the value at 300 K by under 2%. Twice the atoms moved Al₂O₃'s by 2%, and SiO₂'s by −1 ± 8%. VASP's force constants, with our own sum, agreed within 3% in two cells.", "cautions": ["Some of these results are doubtful; see the notes after them."], "at_300_k_w_per_m_k": 0.777, "its_standard_error_over_the_cells": 0.01, "by_cell_at_300_k_w_per_m_k": {"1": 0.782, "2": 0.726, "3": 0.774, "4": 0.828, "5": 0.764, "6": 0.786}, "thermal_diffusivity_at_300_k_mm2_per_s": 0.317, "by_temperature_w_per_m_k": {"100 K": 0.412, "150 K": 0.554, "200 K": 0.655, "250 K": 0.726, "300 K": 0.777, "400 K": 0.839, "500 K": 0.874, "600 K": 0.895}, "notes_on_the_results": {"cautions": ["In cell 6, the Bragg reflections are near or over our limit for a glass, so there may be some crystalline order.", "In cell 4, some interpolated modes away from Γ are imaginary, and are left out."]}}, "minimum_thermal_conductivity": {"method": "Cahill and Pohl's formula, for comparison, with the speeds of sound from Voigt's averages of VASP's r²SCAN+rVV10 elastic constants. For those a learned potential proposed how the ions follow a strain.", "known_error": "For about 75 oxides and nitrides, the value at 300 K was a median 1.0 times the measured one, and 0.7 to 1.6 for eight in ten. Such cells' Young's moduli average about a fifth under the measured ones, so the speeds are probably a tenth low.", "longitudinal_and_transverse_speeds_km_per_s": [5.26, 2.73], "at_300_k_w_per_m_k": 0.98, "at_high_temperature_w_per_m_k": 1.1}, "thermodynamics": {"method": "Our harmonic sums over the same r²SCAN+rVV10 modes of our DFT code, at constant volume.", "known_error": "They weren't checked against measurements. They leave out anharmonicity, expansion, the glass transition and the configurational entropy.", "heat_capacity_j_per_g_k": {"100 K": 0.176, "150 K": 0.262, "200 K": 0.331, "250 K": 0.384, "300 K": 0.423, "400 K": 0.474, "500 K": 0.503, "600 K": 0.52}, "vibrational_entropy_at_300_k_j_per_k_and_mole_of_atoms": 19.7, "zero_point_energy_mev_per_atom": 69.9}, "vibrations": {"method": "Our sums over the same harmonic r²SCAN+rVV10 modes and Allen–Feldman diffusivities of our DFT code, with the cells pooled. A participation ratio is 1 where all atoms share a mode's energy equally.", "known_error": "They weren't checked against measurements. In four cells of various glasses, VASP's wavenumbers agreed within about 5 cm⁻¹ (root mean square). So small a cell describes the lowest band poorly, and overstates a localised mode's participation ratio.", "columns": ["per cent of the modes", "their mean diffusivity in mm²/s", "per cent of the conductivity at 300 K", "their mean participation ratio at Γ", "per cent of the infrared intensity at Γ, by the Born charges of every cell"], "by_wavenumber_per_cm": {"0 to 50": [1.5, 0.893, 5.7, 0.16, 0.2], "50 to 100": [8.1, 0.475, 16.1, 0.23, 1.2], "100 to 150": [10.1, 0.417, 17.3, 0.27, 2.5], "150 to 200": [9.0, 0.379, 13.7, 0.35, 4.5], "200 to 250": [7.4, 0.297, 8.4, 0.38, 4.8], "250 to 300": [6.6, 0.248, 6.0, 0.37, 5.1], "300 to 350": [6.9, 0.257, 6.1, 0.35, 7.1], "350 to 400": [6.9, 0.254, 5.7, 0.34, 6.3], "400 to 450": [6.4, 0.259, 5.1, 0.32, 9.9], "450 to 500": [6.3, 0.251, 4.5, 0.29, 11.2], "500 to 550": [5.9, 0.241, 3.6, 0.27, 10.6], "550 to 600": [5.9, 0.217, 3.0, 0.24, 7.6], "600 to 650": [4.9, 0.168, 1.7, 0.2, 6.3], "650 to 700": [3.9, 0.14, 1.0, 0.16, 5.1], "700 to 750": [3.9, 0.148, 1.0, 0.15, 7.3], "750 to 800": [2.7, 0.131, 0.5, 0.11, 3.6], "800 to 850": [2.3, 0.125, 0.4, 0.08, 4.6], "850 to 900": [0.9, 0.075, 0.1, 0.04, 1.5], "900 to 950": [0.3, 0.019, 0.0, 0.03, 0.4], "1000 to 1050": [0.1, 0.011, 0.0, 0.02, 0.2]}}, "dielectric_response": {"method": "Perturbation theory in r²SCAN+rVV10 by our DFT code, on a shifted 2×2×2 mesh, with the ions' part from the harmonic modes at Γ. One soft mode can dominate that part in a cell, so these are medians over every cell.", "known_error": "These weren't themselves checked against measurements. In 356 oxide cells both constants were a median 2% above those of a method in VASP, whose static constant erred by about 25% against measured oxides. That one was 1.6 to 1.8 times too high for five of nine films with much La or Zr, and only 0.4 to 0.6 of the four highest measured constants, those of Nb₂O₅, SrTa₂O₆, LaLuO₃ and a bismuth borate.", "electronic_dielectric_constant": 3.91, "static_dielectric_constant": 14.1, "mean_born_charges_e": {"Al": 2.79, "In": 3.21, "O": -2.06}}, "notes_on_the_results": {"remarks": ["1 of the 6 melts showed Bragg peaks at first, and ended amorphous only when cooled again, faster."]}, "run_times": ["r²SCAN+rVV10 relaxation, perturbation theory with a field and Allen–Feldman sums in our DFT code, 6 runs (100 atoms): 457 to 639 s each on 16 vCPUs (AMD EPYC)."]}